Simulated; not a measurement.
{"formula": "Re2N", "space_group": "P6_3/mmc", "property": "orbital make-up of the electronic states", "method": {"name": "r²SCAN, with Löwdin's projections of the states", "program": "our DFT code", "known_error": "In our tests on 61 crystals, our DFT code and VASP agreed within 0.05 eV on a centre and 1 point on a share nine times in ten, but another choice of orbitals often changes a share by 10 to 60% of itself, and typically moves a centre by 0.1 eV, or by 0.3 for an early metal's d and 0.7 for a metal's p."}, "notes": ["Our DFT code projects the states on free atoms' orbitals, made orthogonal by Löwdin's method, and our own script averages over energy, so counts and shares are approximate.", "A shell's centre is the mean energy of the middle 80% of its filled states, over all its element's atoms, and its marks are the means around their 10% and 90% points. Its count includes its share of the bonds, so a formally empty shell has one too.", "What a shell has below the lowest energy that is counted, as in the 2s bands of N, O and F, is left out, so its count can be short.", "Energies are from the Fermi level, and states are counted down to −12 eV. A shell may have gaps between its marks, so its centre is a mean and needn't be a level. Weight in a distant band can pull a mark far out, and the centre too.", "Densities of states are of both spins, and are converged to about 5%, except beside narrow peaks and in dips. Those at the Fermi level are averaged over about 0.1 eV, so beside a steep edge they take in its tail.", "The rest of the states lies in shells that aren't named, such as most elements' outer s, or in no orbital, as between the atoms. Most metals' empty p shells aren't projected on, so their neighbours' counts and shares take in part of that weight.", "These states are calculated without spin–orbit coupling, which would split Re 5d."], "structure": {"cell": {"a": 2.839, "c": 9.808}, "sites": [["Re", "4f", "1/3", "2/3", 0.6054], ["N", "2c", "1/3", "2/3", 0.25]], "relaxed_in": "r²SCAN", "starting_structure": "a calculated one from the Materials Project"}, "values": {"filled_shells": {"Re 5d": {"electrons_per_atom": 5.6, "centre_eV": -4.46, "lower_mark_eV": -8.3, "upper_mark_eV": -1.5}, "N 2p": {"electrons_per_atom": 4.1, "centre_eV": -7.13, "lower_mark_eV": -9.5, "upper_mark_eV": -3.1}}, "states_at_the_fermi_level_per_eV_per_atom": 0.33, "mean_states_per_eV_per_atom_in_ranges_from_the_fermi_level": {"−1.5 to 0 eV": 0.28, "−0.3 to 0 eV": 0.32, "0 to 0.3 eV": 0.36, "0 to 1.5 eV": 0.61}, "shares_at_the_fermi_level_percent": {"Re 5d": 85, "N 2p": 11, "the rest": 3}, "states_at_the_fermi_level_per_eV_per_atom_of_its_element": {"Re 5d": 0.43, "N 2p": 0.11}}, "ground_state": {"method": "r²SCAN", "program": "our DFT code", "energy_above_hull_meV_per_atom": 41, "magnetic_order": "none"}, "notes_on_the_results": {"notes": ["Within 1.5 eV of the Fermi level the density of states, per eV and atom and averaged over about 0.1 eV, is highest (0.83) at the upper end of that range. Within 1.5 eV of the Fermi level it is lowest (0.24) at −1.10 eV."]}, "run_times": {"this_property": ["Our DFT code, r²SCAN single point with density of states (6 atoms, 784 k-points, 5,103-point k-mesh for the density of states): 18 s on 4 vCPUs (AMD EPYC)."]}}